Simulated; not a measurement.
{"formula": "ZnAu2(CN)8·8H2O", "space_group": "P-1", "property": "Seebeck coefficient against doping and temperature", "of": {"carriers": "electrons"}, "method": {"name": "Boltzmann equation at a constant relaxation time, on r²SCAN's bands with spin–orbit coupling and without rVV10", "program": "The DFT code and BoltzTraP2 26.3.1", "known_error": "In our only tests with gaps over 1 eV in r²SCAN, on three oxides and TiCoSb, whose gaps reach 2.2 eV, it fell short of all 14 measured coefficients, typically by a third. Our checks add no k-points between the lines that a note describes, so a value can occasionally be off by several times what they show, above all where many bands cross near an edge, as in a supercell."}, "notes": ["Each mass is that of one parabolic band with as many electrons and the same conductivity or Seebeck coefficient.", "While one sign of carrier conducts, the coefficient depends on how the relaxation time changes with energy, and not on its length. The second set of values has scattering in proportion to the density of states, which in doped crystals missed measurements by more, nearly always falling short, and sometimes had the wrong sign.", "The highest power factor is sought among the dopings of 10¹⁷ to 10²¹ per cm³ that give the coefficient the carriers' own sign, and leave the Fermi level within 0.5 eV of the gap.", "Doping only moves the Fermi level in the static crystal's bands, which is crude at 10²¹ per cm³. Phonon drag and polarons are left out, and whether the crystal can be so doped or so heated isn't calculated.", "The remaining notes are on the crystal's structure and ground state.", "In our tests on compounds of Rh, Ir, Pd, Pt or Au with oxygen or a halogen, the gap in r²SCAN+rVV10 was typically 30 to 50% narrower than HSE06's, which may itself be too wide."], "caution": "Some of these results are doubtful; see the notes after them.", "values": {"net_doping_per_cm3": [1e+18, 1e+19, 1e+20, 1e+21], "seebeck_coefficient_microvolt_per_K": {"300 K": [-652, -453, -254, -60], "600 K": [-699, -500, -301, -100], "900 K": [-727, -528, -329, -129]}, "seebeck_coefficient_with_scattering_by_density_of_states_microvolt_per_K": {"300 K": [-650, -451, -252, -44], "600 K": [-685, -486, -286, -75], "900 K": [-709, -511, -311, -107]}, "seebeck_coefficient_by_axis_microvolt_per_K": {"best conducting": {"300 K": [-648, -450, -251, -54], "600 K": [-693, -494, -295, -91], "900 K": [-719, -521, -322, -120]}, "second": {"300 K": [-663, -464, -265, -74], "600 K": [-716, -517, -318, -120], "900 K": [-745, -547, -348, -149]}, "third": {"300 K": [-582, -384, -191, -94], "600 K": [-724, -527, -336, -194], "900 K": [-798, -600, -404, -220]}}, "conductivity_over_relaxation_time_1e18_per_ohm_m_s": {"300 K": [0.0088, 0.088, 0.88, 7.9], "600 K": [0.0075, 0.075, 0.73, 6.0], "900 K": [0.0057, 0.057, 0.56, 4.6]}, "conductivity_over_relaxation_time_by_axis_1e18_per_ohm_m_s": {"best conducting": {"300 K": [0.02, 0.2, 2.0, 17], "600 K": [0.016, 0.16, 1.6, 13], "900 K": [0.012, 0.12, 1.2, 9.5]}, "second": {"300 K": [0.0063, 0.063, 0.64, 6.4], "600 K": [0.0059, 0.059, 0.59, 5.3], "900 K": [0.005, 0.049, 0.49, 4.3]}, "third": {"300 K": [3.2e-05, 0.00032, 0.0027, 0.015], "600 K": [2.1e-05, 0.00021, 0.0021, 0.019], "900 K": [2.1e-05, 0.00021, 0.0021, 0.021]}}, "fermi_level_above_the_conduction_band_bottom_eV": {"300 K": [-0.14, -0.08, -0.02, 0.09], "600 K": [-0.33, -0.21, -0.09, 0.07], "900 K": [-0.53, -0.35, -0.17, 0.03]}, "conductivity_mass_in_electron_masses": {"300 K": [3.2, 3.2, 3.2, 3.6], "600 K": [3.8, 3.8, 3.8, 4.7], "900 K": [4.9, 4.9, 5.0, 6.1]}, "seebeck_mass_in_electron_masses": {"300 K": [3.4, 3.4, 3.3, 2.0], "600 K": [2.5, 2.4, 2.4, 1.8], "900 K": [2.0, 2.0, 2.0, 1.6]}, "highest_power_factor_over_relaxation_time_1e10_W_per_m_K2_s": {"300 K": 6.7, "600 K": 9.1, "900 K": 9.3}, "doping_at_that_power_factor_per_cm3": {"300 K": 3e+20, "600 K": 4e+20, "900 K": 5e+20}, "seebeck_coefficient_at_that_power_factor_microvolt_per_K": {"300 K": -174, "600 K": -191, "900 K": -196}, "gap_of_these_bands_eV": 4.0}, "structure": {"cell": {"a": 6.369, "b": 8.289, "c": 10.159, "alpha": 93.61, "beta": 104.9, "gamma": 99.47}, "sites": [["Zn", "1a", 0, 0, 0], ["Au", "1f", 0.5, 0, 0.5], ["Au", "1g", 0, 0.5, 0.5], ["C", "2i", 0.01, 0.4241, 0.6832], ["C", "2i", 0.0967, 0.7309, 0.5893], ["C", "2i", 0.3233, 0.0063, 0.3081], ["C", "2i", 0.4531, 0.2246, 0.5519], ["O", "2i", 0.0151, 0.2547, 0.0304], ["O", "2i", 0.2613, 0.0285, 0.9123], ["O", "2i", 0.3974, 0.4476, 0.163], ["O", "2i", 0.4154, 0.7034, 0.0027], ["N", "2i", 0.0215, 0.3826, 0.7906], ["N", "2i", 0.1523, 0.8645, 0.642], ["N", "2i", 0.2242, 0.0099, 0.1966], ["N", "2i", 0.4291, 0.3553, 0.5834], ["H", "2i", 0.0195, 0.3016, 0.9439], ["H", "2i", 0.1461, 0.3202, 0.0986], ["H", "2i", 0.2307, -0.0051, 0.8148], ["H", "2i", 0.2672, 0.7299, 0.9752], ["H", "2i", 0.3834, 0.1248, 0.9384], ["H", "2i", 0.4051, 0.6181, 0.0651], ["H", "2i", 0.4702, 0.4932, 0.2576], ["H", "2i", 0.4975, 0.3906, 0.1259]], "relaxed_in": "r²SCAN+rVV10", "starting_structure": "a measured one from the Crystallography Open Database"}, "ground_state": {"method": "r²SCAN+rVV10", "program": "dft", "energy_above_hull_meV_per_atom": 298, "magnetic_order": "none"}, "notes_on_the_results": {"notes": ["The bands have a gap of 4.00 eV, against a gap of 3.99 eV without spin–orbit coupling.", "Within 0.3 eV of their bottom, the conduction bands have minima at the zone-boundary point k = (0.5, 0, 0) (one valley) and at the zone-boundary point k = (0.5, 0, −0.5) (one valley, 0.19 eV higher). Here k is in the reciprocal axes of the conventional cell. Valleys with a barrier of under 15 meV between them count as one. Where two bands cross, the interpolation can make the crossing look like a valley.", "The sums count the calculated bands' states within 1.2 eV of the band edges, with BoltzTraP2's limit on the Fermi function's argument (fd._FD_XMAX) set to 60. For the second set, our script finds the mean squared velocity at each energy in bins of 0.005 meV, on up to eight randomly shifted k-meshes.", "BoltzTraP2 interpolated the bands from 338 k-points that symmetry leaves distinct, and misses further points near the edges by about 1 meV. The crystal's lattice planes lie up to 9.8 Å apart, so each k-point near a band edge was put on a line of 12 across the zone, at right angles to those planes. As a check, the sums were repeated with lines of half as many, and with a Fourier series that is smoother from one line to the next, each time with other random shifts. That changes the given tables of Seebeck coefficients and conductivities by 2% or less, with a coefficient's size taken as at least 86 μV/K and at most 500.", "The values without an axis are for grains of all orientations side by side. In so low a symmetry the axes are the conductivity's principal ones, which are found anew at each doping and temperature. It can conduct under 5% as well along the third as it does at best, so the coefficient there is of little use.", "The remaining notes are on the crystal's structure and ground state.", "Its volume ends 6% smaller than in the measured structure from which it began. The calculation leaves out thermal and zero-point expansion."]}, "run_times": {"this_property": ["r²SCAN single point, 2 runs (43 atoms): 9 s (24 k-points) and 25 s (90 k-points) on 16 vCPUs (AMD EPYC).", "r²SCAN single point with band energies, 3 runs (43 atoms, 24 k-points): from 15 s (bands at 30 k-points) to 24 s (bands at 62 k-points) on 16 vCPUs (AMD EPYC), summing to 63 s.", "r²SCAN+SOC single point with band energies, 2 runs (43 atoms, 24 k-points): 66 s (bands at 46 k-points) and 2.1 min (bands at 113 k-points) on 16 vCPUs (Intel Xeon).", "r²SCAN+SOC single point with band energies, 2 runs (43 atoms, 24 k-points): 2.6 min (bands at 113 k-points) and 3.4 min (bands at 112 k-points) on 16 vCPUs (Intel Xeon).", "BoltzTraP2, band interpolation and Boltzmann transport, 3 runs (43 atoms, 13 bands): from 12 s (170 irreducible k-points) to 17 s (338 irreducible k-points) on 4 vCPUs (AMD EPYC), summing to 44 s.", "BoltzTraP2, band interpolation and search for valleys (43 atoms, 13 bands, 119 irreducible k-points): 2 s on 4 vCPUs (AMD EPYC).", "Together these used 3.0 vCPU-hours."]}}